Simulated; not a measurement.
{"formula": "SrIr2Al3", "space_group": "Cmcm", "property": "Bader charges", "method": {"name": "r²SCAN, with Bader's analysis of the density", "program": "our DFT code", "known_error": "In our tests on over 100 crystals, our DFT code's and VASP's mean charges of an element differed by 0.01 e in the median, and by about 0.3 e at most, in perchlorates, where our DFT code's match a calculation with all the electrons."}, "notes": ["Sites are numbered by element in the order of the structure's list, and are given only where an element's atoms differ by 0.05 e or more.", "A Bader charge is not an oxidation state: in a salt it's usually smaller, and in an alloy it also counts how the atoms share the space.", "Our own script averages the atoms' charges, and gives any maximum of the density on a bond between two like atoms of a non-metal or metalloid to those atoms.", "Electrons between the atoms, as in an electride, count as an atom's unless the density has a maximum there.", "The values leave out spin–orbit coupling."], "structure": {"cell": {"a": 10.333, "b": 7.848, "c": 5.616}, "sites": [["Sr", "4c", 0, 0.1532, 0.25], ["Ir", "8e", 0.3022, 0, 0], ["Al", "4c", 0, 0.5606, 0.25], ["Al", "8g", 0.1997, 0.7763, 0.25]], "relaxed_in": "r²SCAN", "starting_structure": "a calculated one from the Alexandria database"}, "values": {"mean_charges_e": {"Sr": 1.36, "Ir": -3.18, "Al": 1.67}, "charges_of_unlike_sites_e": {"Al1": 1.77, "Al2": 1.62}, "mean_basin_volumes_Å3": {"Sr": 19.5, "Ir": 33.0, "Al": 9.4}}, "ground_state": {"method": "r²SCAN", "program": "our DFT code", "energy_above_hull_meV_per_atom": 4, "magnetic_order": "none"}, "run_times": {"this_property": ["Our DFT code, r²SCAN single point with Bader charges (12 atoms, 420 k-points): 19 s on 16 vCPUs (AMD EPYC)."]}}